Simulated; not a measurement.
{"formula": "SrS", "space_group": "Fm-3m", "property": "relaxed structure and ground state", "method": {"name": "PBE0", "program": "dft", "in_general": "The crystal is relaxed with density functional theory in a plane-wave PAW code, using PBE0, a hybrid functional with a quarter of exact exchange, with spin. DFT starts from a learned potential's guess (PET-MAD or PET-OMat) where that lies near the starting structure, and from the starting structure too where the guess goes far. A few collinear magnetic orders are tried wherever a moment survives, and the relaxation keeps the starting symmetry unless such an order lowers it. All this is at 0 K, for perfectly ordered crystals, without zero-point energy, spin–orbit coupling, a Hubbard U or long-range dispersion forces. Here r²SCAN relaxes each crystal first and searches its magnetic orders. PBE0 then relaxes it again on a coarser k-mesh, and its energy is corrected to the usual mesh by the change that r²SCAN shows between the two. In HSE06, where we tested it, that leaves an error of about 2 meV per atom in an insulator, and up to 20 in a metal. Where both functionals give a crystal no moments and a gap of over 0.15 eV, and r²SCAN shows that the coarser mesh displaces its structure, that is corrected in the same way."}, "values": {"volume_Å3_per_atom": 27.46, "density_g_per_cm3": 3.62, "formation_energy_eV_per_atom": -2.359, "band_gap_eV": 4.15, "least_direct_gap_eV": 4.69, "magnetic_order": "none"}, "structure": {"cell": {"a": 6.034}, "sites": [["Sr", "4a", 0, 0, 0], ["S", "4b", 0.5, 0.5, 0.5]], "relaxed_in": "PBE0", "starting_structure": "a measured one from the Crystallography Open Database", "before_relaxation": {"space_group": "Fm-3m", "cell": {"a": 6.019}, "sites": [["Sr", "4a", 0, 0, 0], ["S", "4b", 0.5, 0.5, 0.5]]}}, "measured": ["Measured at an unlisted temperature: a = 6.019 Å (Rutt et al., Chemical Communications, 2006; COD 7101265). The relaxed volume is 0.8% larger."], "notes_on_the_results": {"notes": ["Relaxed SrS: space group Fm-3m, 2 atoms in the primitive cell, 27.46 Å³ per atom, 3.62 g/cm³", "Neighbours: Sr has 6 S at 3.02 Å [SrS₆ octahedron]. S has 6 Sr at 3.02 Å.", "Formation energy: −2.359 eV per atom, from fcc Sr (space group Fm-3m) and orthorhombic S₈ (space group Fddd).", "Magnetism: no moments.", "r²SCAN had relaxed the crystal to 27.59 Å³ per atom.", "Band gap (PBE0): 4.15 eV, indirect, from Γ to X. The least direct gap is 4.69 eV, at X. On this structure r²SCAN's gap is 2.91 eV, and its least direct gap is 3.39 eV."]}, "run_times": {"this_calculation": ["r²SCAN single point, 4 runs (2 atoms): from 1 s (9×9×9 k-mesh) to 3 s (6×6×6 k-mesh, spin-polarised) on 4 vCPUs (Intel Xeon), summing to 6 s.", "r²SCAN relaxation (2 atoms, 6×6×6 k-mesh, 4 steps): 2 s on 4 vCPUs (Intel Xeon).", "PBE0 relaxation (2 atoms, 5×5×5 k-mesh, 4 steps): 8 s on 16 vCPUs (Intel Xeon).", "r²SCAN single point with band energies, 2 runs (2 atoms, 6×6×6 k-mesh): 1 s (bands at 6 k-points) and 2 s (bands at 46 k-points) on 4 vCPUs (Intel Xeon).", "PBE0 single point (2 atoms, 6×6×6 k-mesh): 3 s on 16 vCPUs (Intel Xeon).", "Together these used 3.7 vCPU-minutes."]}}